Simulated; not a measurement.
{"formula": "ZrRe2", "space_group": "P6_3/mmc", "property": "Bader charges", "method": {"name": "r²SCAN, with Bader's analysis of the density", "program": "our DFT code", "known_error": "In our tests on over 100 crystals, our DFT code's and VASP's mean charges of an element differed by 0.01 e in the median, and by about 0.3 e at most, in perchlorates, where our DFT code's match a calculation with all the electrons."}, "notes": ["Sites are numbered by element in the order of the structure's list, and are given only where an element's atoms differ by 0.05 e or more.", "A Bader charge is not an oxidation state: in a salt it's usually smaller, and in an alloy it also counts how the atoms share the space.", "Our own script averages the atoms' charges, and gives any maximum of the density on a bond between two like atoms of a non-metal or metalloid to those atoms.", "Electrons between the atoms, as in an electride, count as an atom's unless the density has a maximum there.", "The values leave out spin–orbit coupling."], "values": {"mean_charges_e": {"Zr": 1.65, "Re": -0.83}, "charges_of_unlike_sites_e": {"Re1": -0.87, "Re2": -0.81}, "mean_basin_volumes_Å3": {"Zr": 13.4, "Re": 19.4}}, "structure": {"cell": {"a": 5.274, "c": 8.651}, "sites": [["Zr", "4f", "1/3", "2/3", 0.0621], ["Re", "2a", 0, 0, 0], ["Re", "6h", 0.8286, 0.6572, 0.25]], "relaxed_in": "r²SCAN", "starting_structure": "a calculated one from the Materials Project"}, "ground_state": {"method": "r²SCAN", "program": "our DFT code", "energy_above_hull_meV_per_atom": 0, "magnetic_order": "none"}, "run_times": {"this_property": ["Our DFT code, r²SCAN single point with Bader charges (12 atoms, 600 k-points): 32 s on 4 vCPUs (AMD EPYC)."]}}